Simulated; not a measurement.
{"formula": "LiNpSe2", "space_group": "R-3m", "property": "relaxed structure and formation energy", "method": {"name": "r²SCAN", "program": "dft", "known_error": "On compounds of Pa to Cm in our tests, with or without rVV10, it missed over 50 measured formation enthalpies by 0.07 to 0.08 eV per atom and 147 volumes by 2.2% on average."}, "notes": ["A learned potential took the relaxation's first steps, and DFT finished it. No distortion of lower symmetry was looked for, except any that an order of spins or orbitals brings, so the crystal may be unstable against one.", "The values with spin–orbit coupling rest on a further run, with no atom moved and the spins started along c. All the others leave it out. With Pa to Cm we haven't tested the coupling's effect on the formation energy against measurement, and it can differ much between functionals and between programs.", "The hull is built from a list of measured and predicted phases of these elements, in the same method. Most of those were relaxed by a learned potential and then loosely by DFT, which in a few left the potential's cell as it was.", "In our tests the cohesive energies of Th to Cm missed by up to 1 eV per atom.", "The formation energy is relative to bcc Li, α-Np and trigonal Se.", "Our list of phases has no other structure of this formula, so none was compared.", "A partly filled 5f shell has several states in r²SCAN, and a calculation can end in one that is up to 0.1 eV per atom above the lowest, with another gap and another ranking of the magnetic orders.", "The moments on neptunium are the spins alone, without the orbital moment, which opposes the spin and is usually as large or larger. The real moments on neptunium, and their order, may be quite different, or they may vanish.", "Neptunium has no stable isotope, so this crystal is radioactive.", "Its two gaps alone don't show whether spin–orbit coupling has inverted the bands.", "With spin–orbit coupling a gap in r²SCAN is usually too narrow, unless the bands are inverted, so it needn't be nearer the real one than the gap without.", "r²SCAN can choose the wrong magnetic order, or give one to a crystal that really has none."], "caution": "Some of these results are doubtful; see the notes after them.", "values": {"formation_energy_eV_per_atom": -1.752, "energy_above_hull_meV_per_atom": 12, "cohesive_energy_eV_per_atom": 4.5, "band_gap_eV": 0.46, "gap_is_direct": false, "least_direct_gap_eV": 0.67, "density_g_per_cm3": 6.75, "volume_Å3_per_atom": 24.74, "magnetic_order": "ferromagnetic", "kind_of_order_is_decided_in_this_method": false, "net_moment_μB_per_formula_unit": 4.0, "formation_energy_with_spin_orbit_eV_per_atom": -1.702, "band_gap_with_spin_orbit_eV": 0.15, "dimensions_of_bonding": 3, "is_polar": false, "nearest_neighbours_Å": {"Li–Se": 2.89, "Np–Se": 2.94}, "neighbours": {"Li": "6 Se at 2.89 Å [LiSe₆ octahedron]", "Np": "6 Se at 2.94 Å [NpSe₆ octahedron]", "Se": "3 Li at 2.89 Å and 3 Np at 2.94 Å"}, "lowest_mixture_of_other_formulas": [{"formula": "Np2Se3", "space_group": "Pnma", "share_of_atoms": 0.625, "formation_energy_eV_per_atom": -1.964, "structure_is_by_analogy": true}, {"formula": "Li2Se", "space_group": "Fm-3m", "share_of_atoms": 0.375, "formation_energy_eV_per_atom": -1.429, "structure_is_from": "the Materials Project"}], "energy_above_that_mixture_meV_per_atom": 12}, "structure": {"cell": {"a": 4.186, "c": 19.561}, "sites": [["Li", "3a", 0, 0, 0], ["Np", "3b", 0, 0, 0.5], ["Se", "6c", 0, 0, 0.2524]], "relaxed_in": "r²SCAN", "before_relaxation": {"source": "a calculated one from the Alexandria database", "left_out_as_compressed": true, "compared_with": "the relaxed cell, which is over 3% larger"}}, "notes_on_the_results": {"notes": ["Through its 6 Se, Li shares edges with 6 Li and 6 Np, and corners with 6 Np. Through its 6 Se, Np shares edges with 6 Li and 6 Np, and corners with 6 Li.", "The magnetic order is undecided, since the lowest states are too close to rank with confidence.", "The band gap is indirect, from Γ to the zone-boundary point k = (0, 0.5, 1). Both edges of the gap belong to the majority spin. The least direct gap within one spin lies at the zone-boundary point k = (0, 0.5, 1). r²SCAN puts the filled 5f levels of neptunium too high and the empty ones too low, so the real gap may be much wider than r²SCAN's. Here k is in the reciprocal axes of the conventional cell."]}, "run_times": {"relaxation_and_ground_state": ["The learned potential PET-OMat, first guess at the structure, which DFT may not use (4 atoms): 14 s on 4 vCPUs (AMD EPYC).", "r²SCAN single point, 15 runs (spin-polarised): from 16 s (4 atoms, 196 k-points, light settings) to 2.3 min (4 atoms, 405 k-points) on 4 vCPUs (Intel Xeon), summing to 15 min.", "r²SCAN single point, 11 runs (spin-polarised): from 21 s (8 atoms, 256 k-points, light settings) to 3.3 min (16 atoms, 128 k-points) on 16 vCPUs, summing to 11 min.", "r²SCAN relaxation, 5 runs (spin-polarised): from 51 s (4 atoms, 500 k-points, 5 steps) to 5.0 min (16 atoms, 60 k-points, 6 steps) on 16 vCPUs (Intel Xeon), summing to 11 min.", "r²SCAN single point with band energies (4 atoms, 405 k-points, bands at 358 k-points, spin-polarised): 46 s on 16 vCPUs (Intel Xeon).", "r²SCAN single point with band energies, 3 runs (4 atoms, spin-polarised): from 79 s (108 k-points, bands at 13 k-points) to 3.0 min (405 k-points, bands at 59 k-points) on 4 vCPUs (Intel Xeon), summing to 6.9 min.", "r²SCAN+SOC single point with band energies (4 atoms, 108 k-points, bands at 13 k-points): 16 min on 4 vCPUs (Intel Xeon).", "r²SCAN+SOC single point with band energies (4 atoms, 108 k-points, with a search for the band edges over many further k-points): 4.8 min on 16 vCPUs (Intel Xeon).", "Together these used 9.8 vCPU-hours."]}}